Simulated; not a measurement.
{"formula": "NiFe5O8", "space_group": "R-3m", "property": "relaxed structure and formation energy", "method": {"name": "r²SCAN", "program": "dft", "known_error": "On oxides and halides in our tests, it missed measured formation enthalpies by 0.07 eV per atom and volumes by 1% on average. Its competing phases and elements may have used any of our builds. Put on one zero, their energies agreed within 0.13 meV per atom in nine of ten, but about one magnetic run in fifty ended in another state."}, "notes": ["A learned potential took the relaxation's first steps, and DFT finished it. No distortion of lower symmetry was looked for, except any that an order of spins or orbitals brings, so the crystal may be unstable against one.", "The hull is built from a list of measured and predicted phases of these elements, in the same method. Most of those were relaxed by a learned potential and then loosely by DFT, which in a few left the potential's cell as it was.", "In our tests the cohesive energies of 22 transition metals missed by 0.4 eV per atom on average, and a compound carries its elements' errors in proportion.", "The states at the Fermi level are averaged over about 0.1 eV.", "A label such as Fe1 counts that element's sites, in the structure's order.", "Our list of phases has no other structure of this formula, so none was compared.", "The relaxed crystal is itself among the listed phases, one from the Materials Project.", "Without a U, r²SCAN can turn an insulating oxide or halide with moments into a metal.", "r²SCAN can give a metal moments that are too large, or that the real one lacks, and can choose the wrong order."], "structure": {"cell": {"a": 5.878, "c": 14.498}, "sites": [["Ni", "3a", 0, 0, 0], ["Fe", "6c", 0, 0, 0.3756], ["Fe", "9d", 0.5, 0, 0.5], ["O", "6c", 0, 0, 0.2462], ["O", "18h", 0.1599, 0.8401, 0.0864]], "relaxed_in": "r²SCAN", "before_relaxation": {"source": "a calculated one from the Materials Project", "space_group": "R-3m", "cell": {"a": 6.031, "c": 14.785}, "sites": [["Ni", "3a", 0, 0, 0], ["Fe", "6c", 0, 0, 0.3758], ["Fe", "9d", 0.5, 0, 0.5], ["O", "6c", 0, 0, 0.244], ["O", "18h", 0.1585, 0.8415, 0.0864]]}}, "values": {"formation_energy_eV_per_atom": -1.615, "energy_above_hull_meV_per_atom": 0, "cohesive_energy_eV_per_atom": 5.24, "band_gap_eV": 0.0, "states_at_fermi_level_per_eV_per_atom": 0.35, "unenhanced_sommerfeld_coefficient_mJ_per_K2_per_mol_of_atoms": 0.83, "density_g_per_cm3": 5.35, "volume_Å3_per_atom": 10.33, "magnetic_order": "ferrimagnetic", "kind_of_order_is_decided_in_this_method": true, "net_moment_μB_per_formula_unit": 6.0, "dimensions_of_bonding": 3, "is_polar": false, "nearest_neighbours_Å": {"Fe–O": 1.88, "Ni–O": 2.05}, "neighbours": {"Ni": "6 O at 2.05 Å [NiO₆ octahedron, angles 87 to 93°]", "Fe1": "4 O at 1.88 Å [FeO₄ tetrahedron]", "Fe2": "6 O (4 at 2.03 and 2 at 2.05 Å) [FeO₆ octahedron]", "O1": "4 Fe (1 at 1.88 and 3 at 2.05 Å)", "O2": "3 Fe (1 at 1.88 and 2 at 2.03 Å) and 1 Ni at 2.05 Å"}, "shortest_distances_of_other_pairs_Å": {"Fe–Fe": 2.94, "Ni–Fe": 2.95}, "lowest_mixture_of_other_formulas": [{"formula": "Fe3O4", "space_group": "Fd-3m", "share_of_atoms": 0.5, "formation_energy_eV_per_atom": -1.639, "structure_is_from": "the Materials Project"}, {"formula": "NiFe2O4", "space_group": "Imma", "share_of_atoms": 0.5, "formation_energy_eV_per_atom": -1.581, "structure_is_from": "the Materials Project"}], "energy_above_that_mixture_meV_per_atom": -6}, "notes_on_the_results": {"notes": ["Through its 6 O, Ni shares edges with 6 Fe, and corners with 6 Fe. Through its 4 O, Fe1 shares corners with 3 Ni and 9 Fe (Fe–O–Fe 124°). Through its 6 O, Fe2 shares edges with 2 Ni and 4 Fe, and corners with 6 Fe (Fe–O–Fe 124°).", "The formation energy is relative to ferromagnetic fcc Ni, ferromagnetic bcc Fe and O₂ molecules.", "Its Fermi level lies about 0.3 eV above a gap of about 0.7 eV, with 1 electron between them for every 14 atoms."]}, "run_times": {"relaxation_and_ground_state": ["The learned potential PET-OMat, first guess at the structure, which DFT may not use (14 atoms): 9 s on 4 vCPUs (AMD EPYC).", "r²SCAN single point, 6 runs (14 atoms): from 9 s (6×6×6 k-mesh, light settings) to 30 s (6×6×6 k-mesh, spin-polarised, light settings) on 4 vCPUs (AMD EPYC), summing to 1.9 min.", "r²SCAN single point, 9 runs (spin-polarised): from 8 s (14 atoms, 676 k-points) to 19 s (28 atoms, 108 k-points, light settings) on 16 vCPUs (AMD EPYC), summing to 1.7 min.", "r²SCAN relaxation, 2 runs (14 atoms, 7×7×7 k-mesh, spin-polarised): 12 s (5 steps) and 14 s (6 steps) on 16 vCPUs (AMD EPYC).", "r²SCAN single point, 2 runs (14 atoms, 6×6×6 k-mesh, spin-polarised, light settings): 41 to 50 s each on 4 vCPUs (AMD EPYC).", "r²SCAN single point, 2 runs (28 atoms, 108 k-points, spin-polarised, light settings): 18 to 23 s each on 16 vCPUs (AMD EPYC).", "r²SCAN single point with band energies, 2 runs (14 atoms, 9×9×9 k-mesh, spin-polarised): 8 s (bands at 3 k-points) and 17 s (bands at 162 k-points) on 16 vCPUs (AMD EPYC).", "Together these used 66 vCPU-minutes."]}}